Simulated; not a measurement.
{"formula": "YSi", "space_group": "Cmcm", "property": "relaxed structure and ground state", "method": {"name": "LAK", "program": "VASP 6.6.1", "in_general": "The crystal is relaxed with density functional theory in VASP, a plane-wave PAW code, using LAK, a meta-GGA functional, with spin. DFT starts from a learned potential's guess (PET-MAD or PET-OMat) where that lies near the starting structure, and from the starting structure too where the guess goes far. A few collinear magnetic orders are tried wherever a moment survives, and the relaxation keeps the starting symmetry unless such an order lowers it. All this is at 0 K, for perfectly ordered crystals, without zero-point energy, spin–orbit coupling, a Hubbard U or long-range dispersion forces. VASP gives the energies, forces and stresses, and our own optimiser moves the atoms and the cell, with the stress corrected for the finite cutoff."}, "structure": {"cell": {"a": 4.314, "b": 10.617, "c": 3.85}, "sites": [["Y", "4c", 0, 0.1409, 0.25], ["Si", "4c", 0, 0.4257, 0.25]], "relaxed_in": "LAK", "starting_structure": "a calculated one from the Materials Project", "before_relaxation": {"space_group": "Cmcm", "cell": {"a": 4.287, "b": 10.568, "c": 3.834}, "sites": [["Y", "4c", 0, 0.1406, 0.25], ["Si", "4c", 0, 0.4245, 0.25]]}}, "values": {"volume_Å3_per_atom": 22.04, "density_g_per_cm3": 4.41, "formation_energy_eV_per_atom": -0.8, "band_gap_eV": 0.0, "magnetic_order": "none"}, "notes_on_the_results": {"notes": ["Relaxed YSi: space group Cmcm, 4 atoms in the primitive cell, 22.04 Å³ per atom, 4.41 g/cm³", "Neighbours: Y has 7 Si (4 at 2.98, 1 at 3.02 and 2 at 3.14 Å) and 6 Y (2 at 3.56 and 4 at 3.70 Å). Si has 2 Si at 2.49 Å (101° apart) and 7 Y (4 at 2.98, 1 at 3.02 and 2 at 3.14 Å).", "Formation energy: −0.800 eV per atom, from hcp Y (space group P6_3/mmc, ferromagnetic in LAK, unlike the real metal) and Si (space group Fd-3m).", "Magnetism: no moments. No lower state came from starting with parallel spins. The first, coarse run had moments, which died in the relaxation.", "Band gap (LAK): none, so it is a metal. The density of states at the Fermi level, averaged over about 0.1 eV, is 0.47 per eV per atom."]}, "run_times": {"this_calculation": ["VASP, LAK single point, 3 runs (4 atoms, light settings): from 52 s (75 k-points, spin-polarised) to 1.9 min (256 k-points, spin-polarised) on 4 vCPUs (AMD EPYC), summing to 3.6 min.", "The learned potential PET-OMat, finite-difference Hessian to precondition DFT's relaxation, 3 runs (4 atoms): 9 to 10 s each on 4 vCPUs (AMD EPYC), summing to 28 s.", "VASP, LAK relaxation, 3 runs (4 atoms, 4 steps): from 2.7 min (216 k-points, spin-polarised) to 5.3 min (1,200 k-points) on 16 vCPUs, summing to 12 min.", "VASP, LAK single point with band energies (4 atoms, 480 k-points, bands at 219 k-points): 4.8 min on 4 vCPUs (AMD EPYC).", "Together these used 3.9 vCPU-hours."]}}